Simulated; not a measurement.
{"formula": "CsCl", "space_group": "Pm-3m", "property": "the electronic and static permittivities, Born charges and optical vibrations at Γ", "method": {"name": "the dielectric response, starting from the crystal as relaxed in r²SCAN0", "program": "our DFT code", "run_in": "r²SCAN0", "as_run": ["Our DFT code calculated the response to a field and the vibrations at Γ by perturbation theory in r²SCAN0, for the relaxed crystal."], "by_quantity": ["birefringence: r²SCAN0, of the electrons alone, at long wavelengths; in size", "refractive index: r²SCAN0, of the electrons alone, at long wavelengths"], "in_general": "Perturbation theory gives the electronic permittivity and, except in most magnets, the Born charges. Where it can't take the ground state's functional, another stands in. Harmonic vibrations give the ions' part. Against measurements, r²SCAN's electronic permittivity was typically 5% off (HSE06's 2%), at worst 31% high or 66% low, and the top frequency 3%. Across 120 crystals, r²SCAN's static permittivity was typically 4% off below 20, and 21% above. Our DFT code gives the electrons' response and force constants. A repeat uses VASP. Our own scripts take slopes where runs give only forces or Berry phases, impose symmetry and sum rules, find the modes, and apply Gonze and Lee's formulas."}, "notes": ["Our DFT code calculated the response to a field and the vibrations at Γ by perturbation theory in r²SCAN0, for the relaxed crystal."], "structure": {"cell": {"a": 4.127}, "sites": [["Cs", "1a", 0, 0, 0], ["Cl", "1b", 0.5, 0.5, 0.5]], "relaxed_in": "r²SCAN0", "starting_structure": "a measured one from the Crystallography Open Database"}, "values": {"electronic_permittivity": 2.63, "static_permittivity": 7.2, "refractive_index": 1.62, "birefringence": 0, "lowest_optical_vibration_at_Γ_in_cm⁻¹": 96, "highest_vibration_at_Γ_without_the_longitudinal_shift_in_cm⁻¹": 96, "highest_vibration_at_Γ_with_the_longitudinal_shift_in_cm⁻¹": 159}, "notes_on_the_results": {"notes": ["Electronic permittivity ε∞, with the ions held: 2.63. Well below the gap and above the vibrations, the mean gives a refractive index of 1.620.", "Born charges in e, as means over directions: Cs +1.30, Cl −1.30.", "Static permittivity, with the ions free and the cell held: 7.19. The ions' part comes from the vibration at 96 cm⁻¹, whose kinetic energy is 79% Cl and 21% Cs.", "Optical vibrations at Γ, without the longitudinal shift, in cm⁻¹: 96* (×3). Those marked * are infrared-active. With the field that a long polar wave brings, the highest frequency in any direction is 159 cm⁻¹."]}, "run_times": {"this_calculation": ["Our DFT code, r²SCAN0 DFPT Γ-point phonons with their ground state (2 atoms, 128 k-points): 15 s on 16 vCPUs (Intel Xeon).", "Our DFT code, r²SCAN0 single point (2 atoms, 32 k-points): 6 s on 16 vCPUs (Intel Xeon).", "Our DFT code, r²SCAN0 DFPT permittivity and Born charges with their ground state, 2 runs (2 atoms): 14 s (32 k-points) and 28 s (128 k-points) on 16 vCPUs (Intel Xeon).", "Together these used 17 vCPU-minutes."]}}